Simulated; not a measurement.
{"formula": "KGdF4", "space_group": "Pnma", "property": "effective masses", "method": {"name": "r²SCAN without spin–orbit coupling or phonons, as the bare bands' conductivity masses, averaged over each edge's carriers at 300 K", "program": "The DFT code and BoltzTraP2 26.3.1"}, "notes": ["A carrier's mass is the harmonic mean over directions.", "The distance to the next band is the least at one k-point, among the states within 0.1 eV of the edge.", "A density-of-states mass is that of one band with both spins which would hold as many carriers.", "Spin–orbit coupling on its heavy atoms can change the masses markedly.", "The moments are held in their order, which a real crystal may have lost at 300 K. Another order, even of nearly the same energy, can halve or double a heavy mass.", "Values are capped at 50 mₑ. A heavier mass is only rough, and the interpolation's noise can make it far too light.", "Coordinates of k are in the reciprocal axes of the conventional cell.", "The remaining notes are on the crystal's structure and ground state.", "The gap of a halide in r²SCAN is typically 25 to 35% too narrow, by our tests.", "r²SCAN can choose the wrong magnetic order, or give one to a crystal that really has none."], "caution": "Some of these results are doubtful; see the notes after them.", "structure": {"cell": {"a": 6.139, "b": 3.647, "c": 15.397}, "sites": [["K", "4c", 0.2234, 0.25, 0.2019], ["Gd", "4c", 0.2512, 0.25, 0.9402], ["F", "4c", 0.0042, 0.25, 0.0578], ["F", "4c", 0.092, 0.25, 0.8091], ["F", "4c", 0.1057, 0.25, 0.3673], ["F", "4c", 0.1353, 0.25, 0.5371]], "relaxed_in": "r²SCAN", "starting_structure": "a calculated one from the Materials Project"}, "values": {"electron_mass_mₑ": "over 50", "electron_masses_by_direction_mₑ": {"along b": 32, "along a": "over 50", "along c": "over 50"}, "electron_density_of_states_mass_mₑ": 29, "effective_density_of_conduction_states_at_300_K_per_cm3": 4e+21, "conduction_bottom_at": "zone-boundary point k = (0, 0.5, 0)", "distance_to_the_next_conduction_band_of_its_spin_eV": 0.0, "distance_to_the_conduction_bottom_of_the_other_spin_eV": 1.76, "hole_mass_mₑ": 32, "hole_masses_by_direction_mₑ": {"along a": 30, "along b": 30, "along c": 38}, "hole_density_of_states_mass_mₑ": 15, "effective_density_of_valence_states_at_300_K_per_cm3": 1.5e+21, "valence_top_at": "Γ", "distance_to_the_next_valence_band_of_its_spin_eV": 0.0, "distance_to_the_valence_top_of_the_other_spin_eV": 0.07}, "ground_state": {"method": "r²SCAN", "program": "dft", "energy_above_hull_meV_per_atom": 0, "magnetic_order": "ferromagnetic", "kind_of_order_is_decided_in_this_method": false}, "notes_on_the_results": {"notes": ["Electrons, whose edge lies at the zone-boundary point k = (0, 0.5, 0): 31.8 mₑ along b, 270 along a and 14000 along c, with a harmonic mean of 85. Their density-of-states mass, that of one band with both spins which would hold as many carriers as all their valleys do, is 29.3 mₑ. Four bands of one spin meet at the edge, to within 5 meV. The other spin's edge lies about 1.76 eV higher.", "HSE06 puts the conduction bottom at Γ, so the electrons' masses may differ from these.", "HSE06 puts the valence top near k = (0, 0.27, 0), so the holes' masses may differ from these.", "The conduction bottom is probably gadolinium's empty 4f level, as it chiefly was in 161 of the 162 similar crystals with such heavy electrons whose edges we analysed. The electrons' masses then depend strongly on where that level falls, and in one repeat a second code's was nearly three times as heavy.", "A check of the slopes at some points suggests that the interpolation makes the holes about 10% too heavy.", "The remaining notes are on the crystal's structure and ground state.", "The magnetic order is undecided, since the lowest states are too close to rank with confidence."], "on_the_method": {"known_error": "We have no test on magnets or on bands as narrow as its electrons' and holes', whose masses depend strongly on the functional, and whose real carriers often hop as small polarons."}}, "run_times": {"this_property": ["r²SCAN single point with band energies, 7 runs (24 atoms, 120 k-points, spin-polarised): from 34 s to 2.1 min (both of those: bands at 160 k-points) on 16 vCPUs, summing to 8.9 min.", "BoltzTraP2, band interpolation and Boltzmann transport (24 atoms, 61 bands, 140 irreducible k-points): 12 s on 4 vCPUs (AMD EPYC).", "Together these used 2.4 vCPU-hours."]}}